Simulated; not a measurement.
{"formula": "Rb2NpBr4Cl2", "space_group": "C2/m", "property": "relaxed structure and formation energy", "method": {"name": "r²SCAN+rVV10", "program": "dft", "known_error": "On compounds of Pa to Cm in our tests, with or without rVV10, it missed over 50 measured formation enthalpies by 0.07 to 0.08 eV per atom and 147 volumes by 2.2% on average."}, "notes": ["A learned potential took the relaxation's first steps, and DFT finished it. No distortion of lower symmetry was looked for, except any that an order of spins or orbitals brings, so the crystal may be unstable against one.", "The values with spin–orbit coupling rest on a further run, with no atom moved and the spins started along c. All the others leave it out. With Pa to Cm we haven't tested the coupling's effect on the formation energy against measurement, and it can differ much between functionals and between programs.", "The hull is built from a list of measured and predicted phases of these elements, in the same method. Most of those were relaxed by a learned potential and then loosely by DFT, which in a few left the potential's cell as it was.", "In our tests the cohesive energies of Th to Cm missed by up to 1 eV per atom.", "The formation energy is relative to bcc Rb, α-Np, solid Br₂ and Cl₂ molecules.", "Our list of phases has no other structure of this formula, so none was compared.", "A partly filled 5f shell has several states in r²SCAN, and a calculation can end in one that is up to 0.1 eV per atom above the lowest, with another gap and another ranking of the magnetic orders.", "The moments on neptunium are the spins alone, without the orbital moment, which opposes the spin and is usually as large or larger. The real moments on neptunium, and their order, may be quite different, or they may vanish.", "Neptunium has no stable isotope, so this crystal is radioactive.", "r²SCAN+rVV10 can choose the wrong magnetic order, or give one to a crystal that really has none."], "caution": "Some of these results are doubtful; see the notes after them.", "values": {"formation_energy_eV_per_atom": -2.023, "energy_above_hull_meV_per_atom": 4, "cohesive_energy_eV_per_atom": 3.7, "band_gap_eV": 1.56, "gap_is_direct": false, "least_direct_gap_eV": 1.57, "density_g_per_cm3": 4.45, "volume_Å3_per_atom": 33.14, "magnetic_order": "ferromagnetic", "kind_of_order_is_decided_in_this_method": false, "net_moment_μB_per_formula_unit": 3.0, "formation_energy_with_spin_orbit_eV_per_atom": -2.019, "band_gap_with_spin_orbit_eV": 1.47, "dimensions_of_bonding": 3, "is_polar": false, "nearest_neighbours_Å": {"Np–Cl": 2.57, "Np–Br": 2.77, "Rb–Cl": 3.33}, "neighbours": {"Rb": "3 Cl (1 at 3.33 and 2 at 3.83 Å) and 8 Br (2 at 3.60, 2 at 3.68 and 4 at 3.76 Å) [1 more Cl at 4.38 Å]", "Np": "2 Cl at 2.57 Å and 4 Br at 2.77 Å [NpCl₂Br₄ octahedron]", "Br": "1 Np at 2.77 Å and 4 Rb (1 at 3.60, 1 at 3.68 and 2 at 3.76 Å)", "Cl": "1 Np at 2.57 Å and 3 Rb (1 at 3.33 and 2 at 3.83 Å)"}, "lowest_mixture_of_other_formulas": [{"formula": "Rb2NpBr6", "space_group": "P4/mnc", "share_of_atoms": 0.667, "formation_energy_eV_per_atom": -1.873, "structure_is_by_analogy": true}, {"formula": "Rb2NpCl6", "space_group": "P6_3mc", "share_of_atoms": 0.333, "formation_energy_eV_per_atom": -2.336, "structure_is_by_analogy": true}], "energy_above_that_mixture_meV_per_atom": 4}, "structure": {"cell": {"a": 12.667, "b": 7.655, "c": 6.181, "beta": 95.49}, "sites": [["Rb", "4i", 0.3395, 0, 0.7224], ["Np", "2a", 0, 0, 0], ["Br", "8j", 0.099, 0.2593, 0.7816], ["Cl", "4i", 0.159, 0, 0.2925]], "relaxed_in": "r²SCAN+rVV10", "before_relaxation": {"source": "a calculated one from the Alexandria database", "space_group": "C2/m", "cell": {"a": 13.043, "b": 7.885, "c": 6.654, "beta": 99.6}, "sites": [["Rb", "4i", 0.3297, 0, 0.7395], ["Np", "2a", 0, 0, 0], ["Br", "8j", 0.0927, 0.2527, 0.7999], ["Cl", "4i", 0.1611, 0, 0.2889]]}}, "notes_on_the_results": {"notes": ["Another state ties with parallel spins, which are shown by convention.", "The magnetic order is undecided, since the lowest states are too close to rank with confidence.", "The magnetic order is in doubt, since the runs that ranked the orders may have filled the orbitals differently.", "The band gap is indirect, from the zone-boundary point k = (0.5, 0.5, −0.5) to the zone-boundary point k = (0.5, 0.5, 0). Both edges of the gap belong to the majority spin. The least direct gap within one spin lies at the zone-boundary point k = (0.5, 0.5, −0.5). r²SCAN puts the filled 5f levels of neptunium too high and the empty ones too low, so the real gap may be much wider than r²SCAN's, as it was by 1.5 to 2 eV in our tests of three dioxides. Here k is in the reciprocal axes of the conventional cell."]}, "run_times": {"relaxation_and_ground_state": ["The learned potential PET-OMat, first guess at the structure, which DFT may not use (9 atoms): 8 s on 4 vCPUs (AMD EPYC).", "r²SCAN+rVV10 single point, 8 runs: from 39 s (9 atoms, 24 k-points, light settings) to 98 s (9 atoms, 32 k-points, spin-polarised, light settings) on 4 vCPUs (Intel Xeon), summing to 9.3 min.", "r²SCAN+rVV10 single point, 12 runs (spin-polarised): from 17 s (18 atoms, 16 k-points, light settings) to 70 s (18 atoms, 32 k-points, light settings) on 16 vCPUs, summing to 7.7 min.", "r²SCAN+rVV10 relaxation, 4 runs (spin-polarised): from 49 s (9 atoms, 30 k-points, 2 steps) to 3.7 min (18 atoms, 18 k-points, 2 steps) on 16 vCPUs (Intel Xeon), summing to 9.4 min.", "r²SCAN+rVV10 single point with band energies, 2 runs (9 atoms, 126 k-points, spin-polarised): 30 s (bands at 40 k-points) and 43 s (bands at 80 k-points) on 16 vCPUs.", "r²SCAN+rVV10 single point with band energies (9 atoms, 24 k-points, bands at 14 k-points, spin-polarised): 2.2 min on 4 vCPUs (Intel Xeon).", "r²SCAN+rVV10+SOC single point with band energies (9 atoms, 24 k-points, bands at 14 k-points): 2.0 min on 16 vCPUs (Intel Xeon).", "Together these used 6.2 vCPU-hours."]}}